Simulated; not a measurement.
{"formula": "TlAmMo2O8", "space_group": "P4/nnc", "property": "relaxed structure and formation energy", "method": {"name": "r²SCAN", "program": "dft", "known_error": "On compounds of Pa to Cm in our tests, with or without rVV10, it missed over 50 measured formation enthalpies by 0.07 to 0.08 eV per atom and 147 volumes by 2.2% on average."}, "notes": ["DFT took every step of the relaxation. No distortion of lower symmetry was looked for, except any that an order of spins or orbitals brings, so the crystal may be unstable against one.", "The values with spin–orbit coupling rest on a further run, with no atom moved and the spins started along c. All the others leave it out. With Pa to Cm we haven't tested the coupling's effect on the formation energy against measurement, and it can differ much between functionals and between programs.", "The hull is built from a list of measured and predicted phases of these elements, in the same method. Most of those were relaxed by a learned potential and then loosely by DFT, which in a few left the potential's cell as it was.", "In our tests the cohesive energies of 22 transition metals missed by 0.4 eV per atom on average, and a compound carries its elements' errors in proportion.", "In our tests the cohesive energies of Th to Cm missed by up to 1 eV per atom.", "Without spin–orbit coupling, which lowers free atoms of Tl, Pb, Bi and Po, the cohesive energy is too high.", "The density takes Am's mass number as 243.", "Through its 8 O, Tl shares edges with 4 Am, and corners with 8 Mo. Through its 8 O, Am shares edges with 4 Tl, and corners with 8 Mo. Through its 4 O, Mo shares corners with 4 Tl and 4 Am.", "Nearly all the compounds of Am from which the hull is built are copies of like elements' compounds, so a missing competing phase is likelier than usual.", "A partly filled 5f shell has several states in r²SCAN, and a calculation can end in one that is up to 0.1 eV per atom above the lowest, with another gap and another ranking of the magnetic orders. In our tests against measurement, r²SCAN bound trivalent americium too weakly, by about 0.8 eV for each Am atom, and tetravalent by 0.4. So it can make americium divalent where it really isn't.", "The moments on americium are the spins alone, without the orbital moment. In trivalent americium, the usual kind, the orbital moment cancels the spin, so americium may really have no moment.", "Americium has no stable isotope, so this crystal is radioactive.", "Its two gaps alone don't show whether spin–orbit coupling has inverted the bands.", "With spin–orbit coupling a gap in r²SCAN is usually too narrow, unless the bands are inverted, so it needn't be nearer the real one than the gap without.", "r²SCAN can choose the wrong magnetic order, or give one to a crystal that really has none."], "caution": "Some of these results are doubtful; see the notes after them.", "values": {"formation_energy_eV_per_atom": -2.31, "energy_above_hull_meV_per_atom": 0, "cohesive_energy_eV_per_atom": 5.51, "band_gap_eV": 0.57, "gap_is_direct": true, "least_direct_gap_eV": 0.57, "density_g_per_cm3": 6.73, "volume_Å3_per_atom": 15.78, "magnetic_order": "ferromagnetic", "kind_of_order_is_decided_in_this_method": false, "net_moment_μB_per_formula_unit": 6.0, "formation_energy_with_spin_orbit_eV_per_atom": -2.305, "band_gap_with_spin_orbit_eV": 0.16, "dimensions_of_bonding": 3, "is_polar": false, "nearest_neighbours_Å": {"Mo–O": 1.77, "Am–O": 2.44, "Tl–O": 3.04}, "neighbours": {"Tl": "8 O at 3.04 Å", "Am": "8 O at 2.44 Å [AmO₈ square antiprism]", "Mo": "4 O at 1.77 Å [MoO₄ tetrahedron]", "O": "1 Mo at 1.77 Å, 1 Am at 2.44 Å and 1 Tl at 3.04 Å"}, "shortest_distances_of_other_pairs_Å": {"Tl–Mo": 3.95, "Am–Mo": 3.95}, "lowest_mixture_of_other_formulas": [{"formula": "Am2Mo3O12", "space_group": "C2/c", "share_of_atoms": 0.708, "formation_energy_eV_per_atom": -2.544, "structure_is_by_analogy": true}, {"formula": "Tl2MoO4", "space_group": "C2", "share_of_atoms": 0.292, "formation_energy_eV_per_atom": -1.676, "structure_is_from": "the Materials Project"}], "energy_above_that_mixture_meV_per_atom": -20}, "structure": {"origin_choice": 2, "cell": {"a": 6.299, "c": 9.544}, "sites": [["Tl", "2a", 0.25, 0.25, 0.25], ["Am", "2b", 0.25, 0.25, 0.75], ["Mo", "4d", 0.25, 0.75, 0], ["O", "16k", 0.0549, 0.6375, 0.111]], "relaxed_in": "r²SCAN", "before_relaxation": {"source": "a guess, made by putting other elements into another crystal's structure, with its cell estimated from like compounds, by learned potentials and a fit to DFT's volumes", "space_group": "P4/nnc", "origin_choice": 2, "cell": {"a": 6.316, "c": 9.551}, "sites": [["Tl", "2a", 0.25, 0.25, 0.25], ["Am", "2b", 0.25, 0.25, 0.75], ["Mo", "4d", 0.25, 0.75, 0], ["O", "16k", 0.0578, 0.6347, 0.1107]]}}, "notes_on_the_results": {"notes": ["The lowest orders that were compared lie within 1 meV per magnetic atom of each other, so in this method the crystal would order only below about 10 K, if at all, unless other pairs of spins couple more strongly.", "The formation energy is relative to hcp Tl, distorted double hcp Am (antiferromagnetic in r²SCAN, unlike the real metal), bcc Mo and O₂ molecules.", "Another structure of this formula, one built by analogy with a form of TlSmMo₂O₈, in space group Pbcn, lies 1 meV per atom below the crystal, which counts as a tie, and its volume is about 4% larger.", "The relaxed crystal is itself among the listed phases, one built by analogy with a form of TlNdMo₂O₈.", "The magnetic order is undecided, since the lowest states are too close to rank with confidence.", "The gap depends on the order: in r²SCAN and on the same k-points, another state, with opposed spins and no net moment, has a gap that is 0.14 eV wider.", "The band gap is direct, at Γ. Both edges of the gap belong to the majority spin. The valence bands are as high at a point near k = (0.5, 0.21, 0.5), to within 0.01 eV. r²SCAN puts the filled 5f levels of americium too high and the empty ones too low, so the real gap may be much wider than r²SCAN's, as it was by 1.5 to 2 eV in our tests of three dioxides. Here k is in the reciprocal axes of the conventional cell."]}, "run_times": {"relaxation_and_ground_state": ["r²SCAN single point, 2 runs (24 atoms, spin-polarised): 86 s (64 k-points, light settings) and 90 s (36 k-points) on 4 vCPUs (Intel Xeon).", "r²SCAN single point, 6 runs (spin-polarised): from 28 s (24 atoms, 75 k-points, light settings) to 66 s (48 atoms, 32 k-points, light settings) on 16 vCPUs, summing to 4.5 min.", "r²SCAN relaxation, 5 runs (spin-polarised): from 93 s (24 atoms, 100 k-points, 2 steps) to 5.7 min (48 atoms, 64 k-points, 2 steps) on 16 vCPUs (Intel Xeon), summing to 14 min.", "r²SCAN single point with band energies, 3 runs (24 atoms, spin-polarised): from 32 s (36 k-points, bands at 14 k-points) to 1.8 min (128 k-points, bands at 60 k-points) on 16 vCPUs (Intel Xeon), summing to 3.3 min.", "r²SCAN+SOC single point with band energies, 2 runs (24 atoms, 36 k-points): 4.2 min (bands at 14 k-points) and 7.2 min (with a search for the band edges over many further k-points) on 16 vCPUs (Intel Xeon).", "Together these used 9.0 vCPU-hours."]}}